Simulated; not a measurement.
{"material": "amorphous As₂₆Ge₂₆Ga₁₇Se₃₁", "nominal_atomic_percent": {"As": 26.0, "Ga": 17.0, "Ge": 26.0, "Se": 31.0}, "how_its_cells_were_made": "A learned potential (a NEP) cooled 6 melts of about 100 atoms (starting temperature 1200 K) at 0.7 K/ps, under 0.3 GPa, and another, PET-MAD, annealed them. VASP, in r²SCAN+rVV10 without spin, then relaxed each glass's atoms and volume at 0 K. The melts were cooled under a load, which was chosen to bring six trial glasses near their measured densities. So fast a quench leaves more disorder than a real glass has, and the composition may really crystallise or unmix.", "cell": "Number 3 of 6. One cell's values scatter about the glass's.", "atoms_in_the_cell": {"As": 25, "Ga": 17, "Ge": 25, "Se": 30}, "structure": {"method": "A learned potential's quench, last relaxed in r²SCAN+rVV10 by our DFT code.", "cubic_cell_side_angstrom": 13.504, "positions_angstrom": {"As": [[0.43, 11.93, 3.58], [12.02, 10.96, 2.41], [7.59, 8.38, 4.11], [13.1, 0.15, 13.12], [0.31, 11.38, 11.97], [3.95, 5.75, 3.32], [5.79, 1.9, 0.61], [9.04, 12.76, 0.63], [5.7, 2.11, 11.64], [11.58, 0.41, 11.27], [0.45, 5.31, 5.51], [6.75, 6.38, 5.21], [5.43, 12.99, 1.1], [9.63, 3.14, 0.34], [1.46, 9.08, 10.56], [3.73, 7.5, 13.37], [11.34, 1.08, 3.19], [6.39, 4.45, 11.48], [2.96, 13.27, 0.91], [5.44, 0.29, 3.49], [5.44, 9.2, 0.55], [13.47, 0.93, 9.7], [0.02, 7.72, 9.15], [6.59, 5.28, 1.65], [7.52, 1.67, 3.61]], "Ga": [[8.04, 12.43, 8.14], [2.82, 11.66, 8.2], [2.38, 4.25, 4.49], [9.73, 10.8, 6.11], [0.18, 10.28, 0.63], [7.39, 3.97, 4.88], [7.15, 5.84, 7.58], [9.1, 6.97, 12.37], [12.72, 3.5, 6.49], [12.37, 9.6, 8.13], [9.41, 0.4, 4.78], [9.03, 8.79, 9.2], [0.34, 3.33, 10.23], [10.92, 2.7, 11.75], [0.96, 10.86, 5.72], [10.48, 5.28, 9.64], [1.27, 7.03, 7.17]], "Ge": [[3.57, 9.7, 9.55], [8.07, 4.95, 13.24], [11.37, 13.02, 1.28], [12.8, 6.24, 3.6], [2.82, 7.53, 2.2], [9.74, 4.4, 4.28], [0.52, 8.26, 2.75], [3.29, 2.73, 11.72], [0.18, 0.88, 4.07], [4.44, 7.14, 5.3], [7.71, 10.08, 12.65], [5.41, 9.54, 4.63], [9.53, 12.03, 11.66], [7.0, 7.71, 1.82], [3.55, 6.07, 7.33], [8.12, 1.43, 1.15], [4.03, 9.66, 2.6], [2.17, 11.17, 1.91], [2.84, 1.13, 6.37], [2.11, 0.69, 10.86], [10.93, 3.4, 2.42], [4.89, 5.3, 13.34], [6.36, 11.91, 4.85], [2.59, 12.22, 12.21], [1.51, 7.08, 12.08]], "Se": [[9.42, 6.73, 7.96], [7.19, 3.49, 7.22], [2.97, 3.92, 0.3], [8.68, 11.58, 4.02], [10.52, 6.62, 4.17], [0.19, 1.18, 6.48], [11.18, 6.78, 11.34], [12.97, 3.76, 12.37], [0.31, 11.59, 7.9], [10.45, 3.04, 6.13], [5.25, 6.64, 8.88], [3.49, 0.45, 8.87], [7.81, 10.04, 7.47], [7.79, 13.13, 10.38], [3.21, 11.97, 5.79], [7.42, 8.21, 10.94], [13.34, 7.92, 0.24], [9.36, 3.27, 10.05], [2.59, 4.19, 10.0], [1.69, 8.63, 5.35], [9.07, 8.58, 0.74], [12.92, 4.53, 1.95], [10.77, 10.27, 9.79], [12.67, 4.7, 8.61], [3.79, 3.81, 6.42], [10.17, 13.08, 6.99], [2.08, 2.07, 3.31], [4.47, 10.98, 11.43], [11.62, 9.44, 5.84], [6.34, 13.38, 6.73]]}}, "density": {"method": "The volume that VASP's r²SCAN+rVV10 gave after the learned potential's quench.", "known_error": "It was about 4% under the measured density in 32 chalcogenide glasses and films.", "g_per_cm3": 4.88}, "thermal_conductivity": {"method": "Calculated by the harmonic theory of Allen and Feldman, in r²SCAN+rVV10 without spin, by our plane-wave PAW DFT code. That relaxed the cell's atoms again at its volume, to 0.003 eV/Å, and found its force constants by perturbation theory, at 420 eV and Γ. They were interpolated to 4×4×4 wavevectors. The long-ranged forces of the Born charges are left out in this cell, where the filled and empty levels at that k-point, which may be a defect's, lie within 0.5 eV, and the levels there are smeared by 0.05 eV. A mode's diffusivity sums its couplings to the others by the heat flux, and we gave that sum's delta function a Gaussian's standard deviation of 0.53 meV, which is four spacings of the lower half of the modes. The modes have Bose–Einstein statistics, and the structure is frozen at every temperature. Anharmonicity, the long free paths of sound waves, any electrons' heat and a film's interfaces are left out.", "known_error": "It usually reads low, and it failed its check on changes. For about 35 chalcogenide glasses and films at room temperature, it gave a median of about 0.75 of the measured value, and 0.6 to 1.15 for eight in ten. Most bulk selenides read about 0.7, as did Ge₂Sb₂Te₅, the best-measured film, while one laboratory's films and two Te-rich glasses mostly read high. It followed the changes among bulk Ge–Ga–Se glasses, but among like tellurides it did worse than assuming none. Other temperatures are unchecked, and many such glasses soften or crystallise below 600 K.", "at_300_k_w_per_m_k": 0.226, "along_x_y_and_z_at_300_k_w_per_m_k": [0.219, 0.238, 0.221], "by_temperature_w_per_m_k": {"100 K": 0.195, "150 K": 0.213, "200 K": 0.22, "250 K": 0.224, "300 K": 0.226, "400 K": 0.228, "500 K": 0.229, "600 K": 0.23}}, "run_times": ["r²SCAN+rVV10 relaxation, perturbation theory and Allen–Feldman sums in our DFT code (97 atoms): 2,873 s on 16 vCPUs (AMD EPYC)."]}